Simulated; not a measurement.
{"formula": "NbO2", "space_group": "C2/m", "property": "relaxed structure and formation energy", "method": {"name": "r²SCAN", "program": "dft", "known_error": "On oxides and halides in our tests, it missed measured formation enthalpies by 0.07 eV per atom and volumes by 1% on average. Its competing phases and elements may have used any of our builds. Put on one zero, their energies agreed within 0.13 meV per atom in nine of ten, but about one magnetic run in fifty ended in another state."}, "notes": ["A learned potential took the relaxation's first steps, and DFT finished it. No distortion of lower symmetry was looked for, except any that an order of spins or orbitals brings, so the crystal may be unstable against one.", "The hull is built from a list of measured and predicted phases of these elements, in the same method. Most of those were relaxed by a learned potential and then loosely by DFT, which in a few left the potential's cell as it was.", "In our tests the cohesive energies of 22 transition metals missed by 0.4 eV per atom on average, and a compound carries its elements' errors in proportion.", "A label such as Nb1 counts that element's sites, in the structure's order.", "The formation energy is relative to bcc Nb and O₂ molecules."], "caution": "Some of these results are doubtful; see the notes after them.", "values": {"formation_energy_eV_per_atom": -2.746, "energy_above_hull_meV_per_atom": 47, "cohesive_energy_eV_per_atom": 6.78, "band_gap_eV": 0.0, "states_at_fermi_level_per_eV_per_atom": 0.14, "unenhanced_sommerfeld_coefficient_mJ_per_K2_per_mol_of_atoms": 0.34, "density_g_per_cm3": 5.11, "volume_Å3_per_atom": 13.54, "magnetic_order": "none", "dimensions_of_bonding": 3, "is_polar": false, "nearest_neighbours_Å": {"Nb–O": 1.78}, "neighbours": {"Nb1": "6 O at 2.03 to 2.33 Å and 1 Nb at 2.53 Å [NbO₆ octahedron, uneven bonds, angles 72 to 108°]", "Nb2": "6 O (5 at 1.78 to 2.10 and 1 at 2.48 Å) [NbO₆ octahedron, uneven bonds, angles 76 to 105°]", "O1": "3 Nb (1 at 1.92, 1 at 2.05 and 1 at 2.11 Å)", "O2": "2 Nb at 1.78 and 2.11 Å (175° apart)", "O3": "4 Nb (2 at 2.03, 1 at 2.33 and 1 at 2.48 Å, the nearest two 145° apart)", "O4": "3 Nb (2 at 2.03 and 1 at 2.10 Å)"}, "lowest_mixture_of_other_formulas": [{"formula": "Nb12O29", "space_group": "C2/m", "share_of_atoms": 0.621, "formation_energy_eV_per_atom": -2.881, "structure_is_from": "the Materials Project"}, {"formula": "Nb2O3", "space_group": "R-3", "share_of_atoms": 0.379, "formation_energy_eV_per_atom": -2.586, "structure_is_by_analogy": true}], "energy_above_that_mixture_meV_per_atom": 24}, "measured": ["Measured on NbO2 (I41/a): band gap 0.88 eV.", "Measured on NbO2 (tetragonal, I41/a): cohesive energy 6.9272 eV per atom (0 K).", "Measured on NbO2 (I41/a): density 5.9 g/cm³ (single crystal, 293 K).", "Measured on NbO2 (I41/a): density 5.9 g/cm³ (X-ray).", "Measured on NbO2 (I41/a): formation enthalpy -799 kJ/mol (298 K).", "Measured on NbO2 (I41/a): formation enthalpy -796.2 kJ/mol (298 K).", "Measured on NbO2 (I41/a): formation enthalpy -796 kJ/mol, or -2.75 eV/atom (298 K, thermochemical tables).", "Measured on NbO2 (I41/a): volume 11.68 Å³/atom (diffraction).", "Measured on NbO2 (I41/a): volume 11.71 Å³/atom (diffraction).", "Measured on NbO2 (I41/a): volume 11.72 Å³/atom (diffraction)."], "structure": {"cell": {"a": 13.191, "b": 3.87, "c": 6.842, "beta": 111.56}, "sites": [["Nb", "4i", 0.0892, 0, 0.1561], ["Nb", "4i", 0.1932, 0, 0.7659], ["O", "4i", 0.0641, 0, 0.8335], ["O", "4i", 0.1387, 0, 0.4868], ["O", "4i", 0.2654, 0, 0.1548], ["O", "4i", 0.3611, 0, 0.8276]], "relaxed_in": "r²SCAN", "before_relaxation": {"source": "a calculated one from the Alexandria database", "space_group": "C2/m", "cell": {"a": 13.378, "b": 3.917, "c": 6.918, "beta": 111.21}, "sites": [["Nb", "4i", 0.0899, 0, 0.1579], ["Nb", "4i", 0.1929, 0, 0.7665], ["O", "4i", 0.063, 0, 0.834], ["O", "4i", 0.1387, 0, 0.4863], ["O", "4i", 0.2649, 0, 0.1559], ["O", "4i", 0.3622, 0, 0.8282]]}}, "notes_on_the_results": {"notes": ["The states at the Fermi level are averaged over about 0.1 eV. Its bands overlap so little that this average may be what gives it most of them, so they and the Sommerfeld coefficient are only rough.", "Through its 6 O, Nb1 shares edges with 4 Nb, and corners with 4 Nb (Nb–O–Nb 144 to 175°). Through its 6 O, Nb2 shares edges with 5 Nb, and corners with 4 Nb (Nb–O–Nb 145 to 175°).", "The crystal lies 47 meV per atom above another structure of this formula, one from the Materials Project in space group I4_1/a. That structure has a formation energy of −2.793 eV per atom and 11.7 Å³ per atom, and is listed with 24 atoms in its primitive cell. On its own mesh of k-points, that structure's gap is 0.5 eV in r²SCAN (a full calculation, which looks between those k-points, may find it up to 1 eV narrower, or closed).", "No lower state came from starting with parallel or opposed spins. The first, coarse run had moments, which died in the relaxation.", "It has no gap, as the valence and conduction bands overlap, by at least 0.03 eV.", "Its bands, in r²SCAN, touch or overlap only slightly, and that functional can close a real gap."]}, "run_times": {"relaxation_and_ground_state": ["The learned potential PET-MAD, first guess at the structure, which DFT may not use (12 atoms): 12 s on 4 vCPUs (AMD EPYC).", "r²SCAN single point, 9 runs (12 atoms): from 6 s (120 k-points, light settings) to 19 s (120 k-points, spin-polarised, light settings) on 4 vCPUs (AMD EPYC), summing to 1.8 min.", "r²SCAN single point, 4 runs: from 6 s (24 atoms, 64 k-points, spin-polarised, light settings) to 10 s (12 atoms, 648 k-points) on 16 vCPUs (AMD EPYC), summing to 32 s.", "r²SCAN relaxation, 2 runs (12 atoms, 240 k-points, spin-polarised, 13 steps): 18 to 21 s each on 16 vCPUs (AMD EPYC).", "r²SCAN single point with band energies, 3 runs (12 atoms, 288 k-points): from 5 s (bands at 24 k-points) to 21 s (bands at 1,354 k-points) on 16 vCPUs (AMD EPYC), summing to 37 s.", "Together these used 37 vCPU-minutes."]}}